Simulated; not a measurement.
{"formula": "NaIn2SbO6", "space_group": "R3", "property": "spin–orbit splittings at the band edges", "method": {"name": "r²SCAN with spin–orbit coupling", "program": "dft", "known_error": "In our tests on 11 semiconductors with no atom heavier than tellurium, r²SCAN's split-off energies were typically 5% under the measured ones (in Carrier and Wei, arXiv:cond-mat/0403409), while its gaps are usually too narrow, and its spin splittings have had only one test against measurement (Sakano et al., arXiv:1205.3005)."}, "notes": ["The bands, and so the gap, were made self-consistent with spin–orbit coupling, with no atom moved.", "Coordinates of k are in the reciprocal axes of the conventional cell.", "The remaining notes are on the crystal's structure and ground state.", "The gap of an oxide of Zn, Cd, In or tetravalent Sn in r²SCAN is often half the real one."], "structure": {"cell": {"a": 5.46, "c": 14.678}, "sites": [["Na", "3a", 0, 0, 0], ["In", "3a", 0, 0, 0.2144], ["In", "3a", 0, 0, 0.7215], ["Sb", "3a", 0, 0, 0.5174], ["O", "9b", 0.0256, 0.3388, 0.1176], ["O", "9b", 0.0656, 0.687, 0.2736]], "relaxed_in": "r²SCAN", "starting_structure": "a calculated one from the Alexandria database"}, "values": {"r²SCAN_gap_without_the_coupling_eV": 2.18, "r²SCAN_gap_with_the_coupling_eV": 2.18, "valence_top_at": "near k = (0.55, −0.41, 1.06)", "conduction_bottom_at": "Γ", "valence_spin_splitting_meV": 4, "valence_spin_splitting_coefficient_α_eV_Å": "under 0.05", "conduction_spin_splitting_meV": 0, "conduction_spin_splitting_coefficient_α_eV_Å": "under 0.05"}, "ground_state": {"method": "r²SCAN", "program": "dft", "energy_above_hull_meV_per_atom": 32, "magnetic_order": "none"}, "notes_on_the_results": {"notes": ["Without the coupling, neither edge is a threefold level that lies clear of the other bands, so no split-off energy is given.", "Spins at the valence edge: the band's two branches lie 4.4 meV apart. The edge lies 0.164 Å⁻¹ from the zone-boundary point k = (0, 0.5, 1), where time reversal makes them meet, and 1.5 meV higher than the band there. Near that point they have no splitting that is linear in k, or one with a coefficient under 0.05 eV Å. The fit gives about 0.015, which is too small to be resolved here.", "Spins at the conduction edge: the band's two branches lie within 1 meV of each other. Near Γ they have no splitting that is linear in k, or one with a coefficient under 0.05 eV Å. The fit gives about 0.036, which is too small to be resolved here."]}, "run_times": {"this_property": ["r²SCAN+SOC single point with band energies (10 atoms, 98 k-points, with a search for the band edges over many further k-points): 24 s on 16 vCPUs (Intel Xeon)."]}}